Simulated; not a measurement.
{"film": "amorphous In–Ga–Zn oxide (In:Ga:Zn = 4:2:3)", "defect": "an added O₂ molecule", "method": "Plane-wave PAW DFT in our DFT code, at the one k-point (¼, ¼, ¼) and at the film's own fixed lattice. r²SCAN found the structures, with the middle of a smooth cutoff at 330 eV in the searches and then at 540 eV. HSE06, DD-PBE0 and HISS are single points at those structures, at 510 eV. DD-PBE0 has 1/ε∞ = 0.267 of exact exchange, by the film's calculated ε∞, and HISS is a double range-separated hybrid. An even number of electrons was relaxed without spin, and then tested for a lower magnetic state in r²SCAN, but not in the hybrids. \"HSE06, relaxed\" is no single point, but has each structure converged again in HSE06. At each charge DFT relaxed starting structures about the site. Where a first round of those gave a form of the wanted sort, with an even number of electrons, a learned potential proposed more. The lowest form of that sort was taken, which needn't be the lowest in the cell. Where hops were searched, it then settled, step by step, into any lower minimum that it reaches with its charge kept, either over less than 0.2 eV or, if that minimum is no hop away, by a way no higher than its lowest hop. The film wasn't annealed about it. The two added O stay bonded: as a molecule at 0, a superoxide at −1 and a peroxide at −2. Unlike other even forms, the molecule was relaxed with spin, as a triplet, and has to keep at least 1.4 of its spin of 2 on its own atoms. Two separate added O may lie lower, and so may the charge −4, as two oxide ions. The first starts lay within about 3.5 Å of the chosen O, and were followed wherever they relaxed to. No dispersion correction was added, which would lower a molecule's energy in the film. Its turning and rattling are treated as harmonic vibrations, which is crude in a wide void. A hop moves the defect by over 1.5 Å, or changes which anions are bonded to each other. It keeps its charge all the way, and in r²SCAN has a barrier back of at least 0.15 eV. Ways on which the charge leaves for a band weren't aimed at, and don't count. A hop may only cross the void that it's in, and leaving that can take several times as much, so the lowest doesn't show how mobile it is. It starts beside its cell's widest void, so the barriers to leaving that are probably higher than those between narrower places. Only the triplet's moves to other voids were aimed at, and at most sites only to those in which the molecule has at least 1.6 of its spin. That shuts out narrow voids, and any where it shares its spin with the film's O. A way counts if it keeps 1.4 at every minimum, though it may have less at a saddle. Splitting, or bonding to the film's O as a singlet, may be easier. A hop's barrier is r²SCAN's highest saddle over the start, with no zero-point energy or correction for images. Where it has several, those within 0.1 eV of that one were tested too, and some lower ones, as where its prefactor is large. Its rate adds the waiting time over any of them that lengthens the wait by a quarter or more in some method. An untested one may still be the slowest. A rate is along that one way, and counts no time in any minimum but the start. A hop's end may fall further. A single hop may be undone, so these aren't the activation energies of diffusion. Rates are from harmonic transition-state theory with quantum modes and no thermal expansion, times Skodje and Truhlar's tunnelling factor for a parabolic barrier. A prefactor is one saddle's rate divided by exp(−barrier/kT), so it includes the zero-point energy, which the barrier leaves out. Every method's rate has r²SCAN's prefactor, in which any other mode within 15 cm⁻¹ of zero counts as 15. A hop is a site's lowest of its sort in r²SCAN, even where the defect would sooner ionise. A site has no value where none of that sort was converged, and may have none where its search suggests a lower one, so those that have one needn't be typical. Nor has it one in a method in which the hop is shallow, with a filled level at its start or a counted saddle over the conduction edge or within 0.3 eV of it. Of a site's hops that end with the same sort of bonds among anions, only the lowest counts, and none does where a lower way was left unjoined. Two sites that lead to one form and hop count once. Each quantity is over the sites that have it in all the methods shown, if there are at least four, and a method that lacks over a fifth of its sites isn't shown. Any groups are by the metals about the defect's anion at the start.", "film's_making": "The film is modelled by 6 cubic, periodic and stoichiometric cells of 168 atoms, with no surface and no hydrogen of their own. A learned potential cooled each from a melt, at 10 K/ps from 1,900 to 700 K, at no pressure. 2 more of this film's cells were dropped for beginning to crystallise. r²SCAN relaxed the cells to zero pressure, though a cube keeps a shear stress of about 1 GPa, and aged them: it put a vacancy (neutral, and +2) or a proton at each O, or a hydride beside each metal atom, relaxed, undid that and relaxed again, and kept any form that was over 0.04 eV lower with no O–O or metal–metal bond. A wider search can still find lower ones. A sputtered or ALD film isn't made so, and its structure may differ.", "known_errors": {"hops": "At 14 sites of seven such defects in two compositions, r²SCAN's search was repeated with about twice the starts and paths. Two, of F and Cl in an O's place, found lower starts and hadn't ended. Of the others' 14 lowest barriers, eight stayed within 0.05 eV, and six fell, by 3 to 23%, so a lower hop is often missed. Converged again in cells four times as large, in r²SCAN at the lower cutoff, 13 barriers moved by 0.06 eV (root mean square; 4% of their mean), and one of them by about 20%. Another, which moves 26 atoms, didn't converge there. At the same structures, 94 r²SCAN barriers, none of them O₂'s, differed in VASP by 0.05 eV (root mean square; 4% of their mean), and the oxide ion's by 9%. Against the RPA at the same structures, 131 barriers of F, Cl, N₂ and the oxide ion differed by 8% in r²SCAN, 4% in HSE06, 5% in DD-PBE0 and 14% in HISS (root mean squares, over their mean of 1.3 eV). These defects' prefactors weren't tested, and nor was the harmonic approximation."}, "lab_check": {"hops": "We know of no measured barrier or rate that is surely this defect's, so these values are unchecked."}, "density_g/cm³": 6.04, "sites": "6 in 6 cells, each an O that was chosen beside its cell's widest void", "sites_at_which_a_hop_was_found,_by_charge": {"0": 3}}